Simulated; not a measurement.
{"formula": "CaHf2Pt2", "space_group": "I4/mmm", "property": "optical response and colour of a metal", "method": {"name": "r²SCAN", "program": "dft", "known_error": "In our tests on 21 metals, its reflectance near 633 nm missed the measured one by 4 percentage points in the median, but by 19 to 28 in copper, TiN and AuAl₂, and in an earlier test by 38 in VN."}, "notes": ["The spectrum is that of independent particles, without local fields or spin–orbit coupling. The free electrons' damping isn't calculated, but taken as 0.1 eV. The transitions between bands are smeared by 0.1 eV, and their lifetimes, which would smooth peaks and dips, are left out.", "A reflectance is a flat surface's at normal incidence, and the colour is that of its mirror reflection in daylight. They and ε are means over polarisations. The film is free-standing and has that mean ε, and the sunlight is AM1.5G. The sphere is far smaller than the wavelength, and a value for a range is a mean over photon energy. The dip is the lowest clear local minimum from 390 to 750 nm, and its place is only rough.", "The lowest plasmon is taken as the first energy at which ε₁ rises through zero with an ε₂ under 2, or under 5 if that zero is sharp. The strongest peak of energy loss can lie far higher. Over 8 eV ε₁ often grazes zero, so the plasmon can be many eV wide, and another zero could have counted. Its energy hasn't been tested against measurement."], "structure": {"cell": {"a": 4.581, "c": 10.774}, "sites": [["Ca", "2a", 0, 0, 0], ["Hf", "4d", 0, 0.5, 0.25], ["Pt", "4e", 0, 0, 0.3778]], "relaxed_in": "r²SCAN", "starting_structure": "a calculated one from the Alexandria database"}, "values": {"unscreened_plasma_energy_of_free_electrons_eV": 3.0, "least_unscreened_plasma_energy_over_polarisations_eV": 2.76, "polarisation_of_plasmon_and_onset": "along c", "lowest_plasmon_eV": 10.43, "interband_onset_eV": null, "reflectance_percent": {"450 nm": 41, "550 nm": 38, "633 nm": 48, "650 nm": 50}, "permittivity_at_633_nm": {"ε1": -1.8, "ε2": 11}, "dip_in_reflectance": {"wavelength_nm": 560, "reflectance_percent": 38}, "interband_ε2": {"0.5 eV": 46, "0.75 eV": 42, "1 eV": 30, "1.25 eV": 20, "1.5 eV": 17, "2 eV": 10, "3 eV": 6.7, "5 eV": 9.0}, "plasmonic_quality_−ε1/ε2_at_633_nm": 0.16, "colour_CIELAB": {"L*": 70, "a*": 5, "b*": 0, "C*": 5}, "sunlight_absorbed_by_an_opaque_piece_percent": 50, "daylight_through_a_10_nm_film_percent": 40, "width_of_hyperbolic_range_eV": 0.0, "absorption_of_a_small_sphere_in_water_um2_per_um3": {"400 to 700 nm": 21, "700 to 1350 nm": 7.1}, "mean_interband_ε2_from_800_to_2500_nm": 31}, "ground_state": {"method": "r²SCAN", "program": "dft", "energy_above_hull_meV_per_atom": 50, "magnetic_order": "none"}, "notes_on_the_results": {"notes": ["The free electrons' plasma energy is 3.00 eV (2.8 across c and 3.4 along c). The plasmon is given for light polarised along c, where the crystal conducts best. That polarisation's ε₁ first rises through zero at 0.50 eV, but with an ε₂ of 81 that is too damped to count as a plasmon. The lowest zero that is sharp, or has little loss, is the plasmon at 10.43 eV.", "Up to 8 eV, the mean ε₂ of the transitions between bands has a local peak of 10 at 5.5 eV. For light polarised along c, the ε₂ of the transitions between bands is already over 1 at 0.3 eV, the lowest energy that is looked at, so no onset is given. A clear window, in which it stays under 1 just above the plasmon, is looked for only where the plasmon lies under 5 eV.", "At 633 nm, by axis, ε is −0.07 + 11i across c and −5.2 + 11i along c. Depending on the polarisation, it reflects 44% across c and 56% along c, a contrast of 12 points.", "Between 0.5 and 5 eV, a small sphere of it in water absorbs with its most prominent peak at 3.20 eV, where its cross-section for each volume is 31 μm² per μm³ and ε is −0.94 + 6.7i for the polarisation that absorbs most. By 5 eV that cross-section has risen further, to 39. The sphere's plasmon needs ε₁ near −3.5 and a small ε₂.", "From 2.48 eV to 3.38 eV, ε₁ is negative for one polarisation and positive for another, and that is the widest of several such stretches. But to count as hyperbolic it has to be larger in size than ε₂ in both, and no such range is 0.05 eV wide. Within that stretch it comes nearest at 2.94 eV, where ε is 3.8 + 6.5i across c and −4.3 + 7.3i along c."]}, "run_times": {"this_property": ["r²SCAN single point with independent-particle optics (5 atoms, 512 k-points, 108 bands, k·p interpolation between the k-points): 78 s on 4 vCPUs (AMD EPYC)."]}}